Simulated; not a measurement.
{"formula": "Zr4AuSnC2", "space_group": "P-6m2", "property": "orbital make-up of the electronic states", "method": {"name": "r²SCAN, with Löwdin's projections of the states", "program": "our DFT code", "known_error": "In our tests on 61 crystals, our DFT code and VASP agreed within 0.05 eV on a centre and 1 point on a share nine times in ten, but another choice of orbitals often changes a share by 10 to 60% of itself, and typically moves a centre by 0.1 eV, or by 0.3 for an early metal's d and 0.7 for a metal's p."}, "notes": ["Our DFT code projects the states on free atoms' orbitals, made orthogonal by Löwdin's method, and our own script averages over energy, so counts and shares are approximate.", "A shell's centre is the mean energy of the middle 80% of its filled states, over all its element's atoms, and its marks are the means around their 10% and 90% points. Its count includes its share of the bonds, so a formally empty shell has one too.", "Energies are from the Fermi level, and states are counted down to −12 eV, or −17 for Zr 4d, Sn 5s, Sn 5p and C 2p. A shell may have gaps between its marks, so its centre is a mean and needn't be a level. Weight in a distant band can pull a mark far out, and the centre too.", "Densities of states are of both spins, and are converged to about 5%, except beside narrow peaks and in dips. Those at the Fermi level are averaged over about 0.1 eV, so beside a steep edge they take in its tail.", "The rest of the states lies in shells that aren't named, such as most elements' outer s, or in no orbital, as between the atoms. Most metals' empty p shells aren't projected on, so their neighbours' counts and shares take in part of that weight.", "These states are calculated without spin–orbit coupling, which would split Au 5d and Sn 5p."], "caution": "The crystal's structure or ground state is in some doubt; see the notes after the results.", "structure": {"cell": {"a": 3.358, "c": 14.385}, "sites": [["Zr", "2g", 0, 0, 0.3314], ["Zr", "2h", "1/3", "2/3", 0.1554], ["Au", "1a", 0, 0, 0], ["Sn", "1d", "1/3", "2/3", 0.5], ["C", "2i", "2/3", "1/3", 0.2443]], "relaxed_in": "r²SCAN", "starting_structure": "a calculated one from the Open Quantum Materials Database"}, "values": {"filled_shells": {"Zr 4d": {"electrons_per_atom": 2.9, "centre_eV": -2.69, "lower_mark_eV": null, "upper_mark_eV": -0.4}, "Au 5d": {"electrons_per_atom": 9.6, "centre_eV": -4.8, "lower_mark_eV": -5.5, "upper_mark_eV": -3.5}, "Sn 5s": {"electrons_per_atom": 1.4, "centre_eV": -7.57, "lower_mark_eV": -9.8, "upper_mark_eV": -3.7}, "Sn 5p": {"electrons_per_atom": 2.8, "centre_eV": -2.93, "lower_mark_eV": null, "upper_mark_eV": -1.3}, "C 2p": {"electrons_per_atom": 3.3, "centre_eV": -3.29, "lower_mark_eV": -4.6, "upper_mark_eV": -2.4}}, "states_at_the_fermi_level_per_eV_per_atom": 0.56, "mean_states_per_eV_per_atom_in_ranges_from_the_fermi_level": {"−1.5 to 0 eV": 0.43, "−0.3 to 0 eV": 0.54, "0 to 0.3 eV": 0.52, "0 to 1.5 eV": 0.44}, "shares_at_the_fermi_level_percent": {"Zr 4d": 70, "C 2p": 5, "Sn 5p": 4, "Au 5d": 2, "the rest": 19}, "states_at_the_fermi_level_per_eV_per_atom_of_its_element": {"Zr 4d": 0.79, "Au 5d": 0.097, "Sn 5s": 0.015, "Sn 5p": 0.16, "C 2p": 0.12}}, "ground_state": {"method": "r²SCAN", "program": "our DFT code", "energy_above_hull_meV_per_atom": 44, "magnetic_order": "ferromagnetic", "kind_of_order_is_decided_in_this_method": false}, "notes_on_the_results": {"notes": ["Part of Zr 4d lies far down, among the s bands, which pull its lower mark down to −7.4 eV, so that isn't given as a value.", "Part of Sn 5p lies far down, among the s bands, which pull its lower mark down to −6.8 eV, so that isn't given as a value.", "Within 1.5 eV of the Fermi level the density of states, per eV and atom and averaged over about 0.1 eV, is highest (0.60) at the upper end of that range. Within 1.5 eV of the Fermi level it is lowest (0.26) at +0.55 eV.", "The remaining notes are on the crystal's structure and ground state.", "The magnetic order is undecided, since a rougher run with opposed spins, which are slight within the atomic spheres, ended near or below parallel spins and wasn't followed up. DFT often gives a metal weak moments that the real one lacks, so this one's may not be real."]}, "run_times": {"this_property": ["Our DFT code, r²SCAN single point with density of states, 3 runs (8 atoms, 2,645-point k-mesh for the density of states, spin-polarised): from 39 s (432 k-points) to 73 s (1,296 k-points) on 16 vCPUs (AMD EPYC), summing to 2.8 min."]}}